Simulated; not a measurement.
{"formula": "DyPdPb", "space_group": "P-62m", "property": "Bader charges", "method": {"name": "r²SCAN, with Bader's analysis of the density", "program": "our DFT code", "known_error": "In our tests on ten compounds of lanthanides with 4f in the core, our DFT code's charge on the lanthanide was 0.03 to 0.08 e higher than VASP's, and no other element's differed by more."}, "notes": ["Sites are numbered by element in the order of the structure's list, and are given only where an element's atoms differ by 0.05 e or more.", "A Bader charge is not an oxidation state: in a salt it's usually smaller, and in an alloy it also counts how the atoms share the space.", "Our own script averages the atoms' charges, and gives any maximum of the density on a bond between two like atoms of a non-metal or metalloid to those atoms.", "Electrons between the atoms, as in an electride, count as an atom's unless the density has a maximum there.", "The values leave out spin–orbit coupling.", "The remaining notes are on the crystal's structure and ground state.", "Dy is calculated as trivalent, with its 4f electrons held in the core, so their moment and levels are left out. Its PAW file is pslibrary's, regenerated with an added f projector that was set by agreement with VASP.", "The ground state's values with spin–orbit coupling are our DFT code's without it, plus the changes that VASP finds in r²SCAN, since our DFT code can't add it with our PAW files that hold 4f electrons in the core."], "caution": "The crystal's structure or ground state is in some doubt; see the notes after the results.", "structure": {"cell": {"a": 7.801, "c": 3.833}, "sites": [["Dy", "3f", 0.3982, 0, 0], ["Pd", "1a", 0, 0, 0], ["Pd", "2d", "1/3", "2/3", 0.5], ["Pb", "3g", 0.7314, 0, 0.5]], "relaxed_in": "r²SCAN", "starting_structure": "a calculated one from the Materials Project"}, "values": {"mean_charges_e": {"Dy": 1.58, "Pd": -1.14, "Pb": -0.44}, "charges_of_unlike_sites_e": {"Pd1": -0.82, "Pd2": -1.3}, "mean_basin_volumes_Å3": {"Dy": 17.4, "Pd": 23.5, "Pb": 26.5}}, "ground_state": {"method": "r²SCAN", "program": "our DFT code", "energy_above_hull_meV_per_atom": 0, "magnetic_order_without_4f_moments": "none"}, "notes_on_the_results": {"notes": ["The remaining notes are on the crystal's structure and ground state.", "Learned potentials relaxed some other structures of this formula and put them higher, and DFT didn't calculate them, so one may still be lower."]}, "run_times": {"this_property": ["Our DFT code, r²SCAN single point with Bader charges (9 atoms, 637 k-points): 45 s on 4 vCPUs (AMD EPYC)."]}}